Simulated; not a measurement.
{"formula": "FeIn2TiO6", "space_group": "P1", "property": "band gap", "method": {"name": "HSE06, without phonons or spin–orbit coupling", "program": "dft", "known_error": "In our tests on 44 magnetic insulators of 3d metals, HSE06 missed the measured gap, mostly an edge of absorption, by 0.7 eV on average, and was usually too wide."}, "notes": ["Whether the gap is direct is judged in the zone of the magnetic cell, which is twice as large as the crystal's primitive cell and folds its bands.", "HSE06 with spin–orbit coupling isn't set up here for magnets.", "Spin–orbit coupling, which is left out, may change this gap.", "The remaining notes are on the crystal's structure and ground state.", "r²SCAN+U can choose the wrong magnetic order, or give one to a crystal that really has none."], "values": {"band_gap_eV": 1.87, "gap_type": "direct", "least_direct_gap_eV": 1.87, "band_gap_with_spin_orbit_eV": null, "sizes_of_the_largest_moments_within_atomic_spheres_μB": {"Fe": 3.39}}, "structure": {"cell": {"a": 5.312, "b": 5.335, "c": 5.616, "alpha": 91.2, "beta": 117.44, "gamma": 119.47}, "sites": [["Fe", "1a", 0, 0, 0], ["In", "1a", 0.4329, 0.714, 0.1531], ["In", "1a", 0.4328, 0.214, 0.6541], ["Ti", "1a", 0.0067, 0.5009, 0.5163], ["O", "1a", 0.1839, 0.7734, 0.3347], ["O", "1a", 0.1925, 0.8881, 0.8177], ["O", "1a", 0.4959, 0.6149, 0.8104], ["O", "1a", 0.5534, 0.4082, 0.332], ["O", "1a", 0.9224, 0.1402, 0.3225], ["O", "1a", 0.9236, 0.31, 0.8089]], "relaxed_in": "r²SCAN+U (U = 2.5 eV on Fe and 1.4 eV on Ti)", "starting_structure": "a calculated one from the Alexandria database"}, "ground_state": {"method": "r²SCAN+U", "program": "dft", "energy_above_hull_meV_per_atom": 52, "band_gap_eV": 1.4, "magnetic_order": "antiferromagnetic"}, "run_times": {"this_property": ["HSE06 single point with band energies, 2 runs (20 atoms, 32 k-points, bands at 2 k-points, spin-polarised): 61 to 72 s each on 16 vCPUs (AMD EPYC).", "PBEsol+U single point, 2 runs (20 atoms, 12 k-points, spin-polarised): 14 to 15 s each on 4 vCPUs (AMD EPYC).", "PBEsol+U search for the lowest filling of the orbitals (20 atoms, 12 k-points, spin-polarised, light settings): 79 s on 4 vCPUs (AMD EPYC).", "Together these used 43 vCPU-minutes."]}}